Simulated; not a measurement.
{"formula": "Se2Br2", "space_group": "P2_1/c", "property": "Bader charges", "method": {"name": "r²SCAN+rVV10, with Bader's analysis of the density", "program": "our DFT code", "known_error": "In our tests on over 100 crystals, our DFT code's and VASP's mean charges of an element differed by 0.01 e in the median, and by about 0.3 e at most, in perchlorates, where our DFT code's match a calculation with all the electrons."}, "notes": ["A Bader charge is not an oxidation state: in a salt it's usually smaller, and in an alloy it also counts how the atoms share the space.", "Our own script averages the atoms' charges, and gives any maximum of the density on a bond between two like atoms of a non-metal or metalloid to those atoms.", "The remaining notes are on the crystal's structure and ground state.", "A real form can lie above another if it is made at high pressure or temperature. DFT can also misrank two forms, as r²SCAN puts rutile above anatase, and hcp Co above bcc."], "caution": "The crystal's structure or ground state is in some doubt; see the notes after the results.", "values": {"mean_charges_e": {"Se": 0.24, "Br": -0.24}, "mean_basin_volumes_Å3": {"Se": 28.6, "Br": 34.4}}, "structure": {"cell": {"a": 7.347, "b": 14.042, "c": 4.911, "beta": 95.43}, "sites": [["Se", "4e", 0.1063, 0.139, 0.4203], ["Se", "4e", 0.2938, 0.0441, 0.681], ["Br", "4e", 0.1678, 0.645, 0.8456], ["Br", "4e", 0.454, 0.1492, 0.0146]], "relaxed_in": "r²SCAN+rVV10", "starting_structure": "a measured one from the Crystallography Open Database"}, "ground_state": {"method": "r²SCAN+rVV10", "program": "our DFT code", "energy_above_hull_meV_per_atom": 10, "magnetic_order": "none"}, "notes_on_the_results": {"notes": ["The remaining notes are on the crystal's structure and ground state.", "Another structure of this formula, a measured one (COD 7222752) in space group Aea2, lies 9 meV per atom below the crystal.", "In our tests on crystals of molecules, so narrow a gap in r²SCAN+rVV10 was typically 25 to 40% narrower than HSE06's, which may itself be too narrow."]}, "run_times": {"this_property": ["Our DFT code, r²SCAN+rVV10 single point with Bader charges (16 atoms, 80 k-points): 23 s on 16 vCPUs (Intel Xeon)."]}}